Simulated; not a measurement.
{"formula": "Ba6Sc2Al4O15", "space_group": "P2/c", "property": "point defect", "of": {"defect": "Al on Sc's site"}, "method": {"name": "r²SCAN supercell at one k-point, searched from several starting structures in PBEsol, relaxed in VASP, given its energies by single points in our DFT code, corrected for its size, and set against HSE06's band edges", "program": "VASP 6.6.1 for the supercells' structures, with our DFT code for their energies, our DFT code for the band edges and the permittivity, and pydefect 0.10.1 for the correction", "known_error": "This sort of defect wasn't checked systematically, but donors' levels deeper than 0.1 eV were 0.4 eV from measured ones on average, and anion vacancies' 0.6 eV, and localised holes were up to 0.8 eV too deep; formation energies were 0.5 eV off for Schottky and Frenkel pairs, nearly all in halides, and a like calculation of neutral oxygen vacancies was 0.8 eV off. All those tests but the oxygen vacancies' had VASP's energies for the supercells, and not our DFT code's. The cells weren't relaxed again in our DFT code, which would usually change the energies only slightly. A capture's relaxation and emission peak are more sensitive to that."}, "notes": ["Charges from +2 to −2 were calculated, in a supercell of 108 atoms whose images lie 9.7 Å apart. There, at one mean-value k-point, away from Γ, VASP relaxed 19 defect structures with PBEsol, and then, with r²SCAN, the best at each charge that the defect held. A relaxation stops, often at its first step in the second functional, once it is predicted to gain under 4 meV more in the first or 8 meV in the second, and that gain is counted. One that runs out of steps may have up to 50 meV left. The size correction (after Kumagai and Oba) uses a static permittivity of 15 to 23 by axis.", "The remaining notes are on the crystal's structure and ground state.", "The gap in r²SCAN is typically 20 to 30% too narrow, by our tests."], "values": {"host_band_gap_eV": 5.37, "stable_charges": null, "transition_levels": [{"charges": "+2/+1", "above_valence_band_eV": null, "below_conduction_band_eV": null}, {"charges": "+1/0", "above_valence_band_eV": 1.13, "below_conduction_band_eV": 4.25, "kind": "hole localised at the defect"}, {"charges": "0/-2", "above_valence_band_eV": 5.05, "below_conduction_band_eV": 0.32}], "formation_energy_with_fermi_level_at_valence_band_top_eV": {"+2": null, "+1": -0.17, "0": 0.95, "-1": 6.06, "-2": 11.06}, "formation_energy_with_fermi_level_in_mid_gap_eV": 0.95, "growth_for_these_energies": {"favours_the_defect": "most", "chemical_potentials_from_elements_at_0_K_eV": {"Al": -0.46, "Sc": -1.72}, "in_equilibrium_with": ["solid Ba₃Al₄O₉ (structure by analogy)", "solid Ba₄Al₂O₇ from the Materials Project"]}, "opposite_growth": {"chemical_potentials_from_elements_at_0_K_eV": {"Al": -0.67, "Sc": -1.64}, "in_equilibrium_with": ["solid Ba₄Al₂O₇ from the Materials Project", "solid Ba₇Sc₆Al₂O₁₉ from the Materials Project"], "adds_to_formation_energy_eV": 0.29}, "unpaired_electrons": {"+2": null, "+1": 1, "0": 0, "-2": 0}, "capture_of_a_carrier": {"charge_before": 1, "captures": "electron", "zero_phonon_line_eV": 4.24, "relaxation_energy_eV": 1.56, "mean_phonon_energy_meV": 48, "huang_rhys_factor": 32.3, "classical_barrier_to_nonradiative_capture_eV": 1.16, "emission_peak_if_radiative_eV": 2.69, "emission_width_at_300_K_eV": 0.75}}, "structure": {"cell": {"a": 7.756, "b": 5.769, "c": 18.067, "beta": 92.02}, "sites": [["Ba", "2e", 0, 0.2347, 0.25], ["Ba", "2f", 0.5, 0.1926, 0.25], ["Ba", "4g", 0.0276, 0.2475, 0.5884], ["Ba", "4g", 0.4987, 0.2533, 0.5806], ["Sc", "4g", 0.2515, 0.2496, 0.4114], ["Al", "4g", 0.2226, 0.2581, 0.7715], ["Al", "4g", 0.2492, 0.2485, 0.0535], ["O", "2e", 0, 0.7205, 0.25], ["O", "4g", 0.0563, 0.2597, 0.1037], ["O", "4g", 0.2366, 0.0038, 0.4965], ["O", "4g", 0.238, 0.4933, 0.9923], ["O", "4g", 0.2444, 0.023, 0.8347], ["O", "4g", 0.2658, 0.4843, 0.3213], ["O", "4g", 0.3174, 0.1839, 0.6902], ["O", "4g", 0.4674, 0.251, 0.0889]], "relaxed_in": "r²SCAN", "starting_structure": "a guess, made by putting other elements into another crystal's structure, and relaxing or resizing it with learned potentials"}, "ground_state": {"method": "r²SCAN", "program": "our DFT code", "energy_above_hull_meV_per_atom": 0, "magnetic_order": "none"}, "notes_on_the_results": {"notes": ["Aligned by the mean electrostatic potential, HSE06's valence-band top lies 0.77 eV below r²SCAN's, and its conduction-band bottom 0.29 eV above r²SCAN's, whose gap is 4.32 eV with the supercell's settings. Unless it is said below, a deep level stays put while those edges move, so its depth changes by that edge's shift.", "The formation energies and levels are from single points in our DFT code with r²SCAN, at the same k-point, on the structures that VASP relaxed: the perfect cell's and the defect's at charges of +2, +1, 0, −1 and −2, and also as the trapped hole distorts it. The elements' energies are our DFT code's too, as the chemical potentials are. The structures, the spins, the orbitals that decide which states count and the relaxation that follows a capture are VASP's. So are r²SCAN's own gap and band edges above, and the energy by which the perfect crystal traps a carrier, which therefore compares only roughly with the energies here.", "The level (+2/+1) isn't settled, since if the localised hole comes out too deep, it comes out too near the valence band. At the level (+1/0) the hole is localised on a pair of O that were 3.47 Å apart. Its energy is taken from the orbital that it empties, in the distorted cell with that orbital filled, since r²SCAN would spread it out, and moves with the valence-band top from r²SCAN to HSE06. The level (0/−2) takes more than one electron at once, but there the charge −1 lies 0.05 eV higher, so near that a negative U isn't shown.", "At a charge of 0, it has 5 O at 1.85 to 1.96 Å, where Sc had 6 O at 2.09 to 2.39 Å (of which 1 O is now 3.36 Å away), and lies 0.3 Å off the site, and one O atom has moved 1.0 Å towards the defect's site. At a charge of +2, it has 4 O at 1.75 to 1.82 Å, where Sc had 6 O at 2.09 to 2.39 Å (of which 2 O are now 2.37 to 3.50 Å away), and lies 0.7 Å off the site, and one O atom has moved 1.4 Å towards the defect's site, and two O have formed a bond of 1.52 Å. At a charge of −2, it has 5 O at 1.87 to 1.98 Å, where Sc had 6 O at 2.09 to 2.39 Å (of which 1 O is now 3.12 Å away), and lies 0.3 Å off the site, and one O atom has moved 1.1 Å towards the defect's site. At a charge of +1 the defect has the localised hole. It is shared by two O, which close from 3.47 to 2.45 Å and hold 48% and 43% of its orbital.", "At a charge of +1 the defect can capture an electron from the conduction-band bottom, which frees 4.24 eV. The atoms then move, by 5.4 amu^½ Å in mass-weighted distance, and give 1.56 eV to phonons, so the emission peaks at 2.69 eV. Of that relaxation, 0.25 eV is the correction for the cell's size, mostly for the ions' polarisation beyond it. The motion and its forces are only those within the cell. By the forces that set off that motion, the phonons' mean energy is 48 meV, and so the Huang–Rhys factor is 32. That makes the band 0.64 eV wide at half its height in the cold, and 0.75 eV at 300 K. The two states' parabolas cross 1.2 eV up, which is the classical barrier to capture without light. Any error in HSE06's gap passes into these energies. Stiff modes rule the phonons' mean energy, so the Huang–Rhys factor is a lower bound. The electron is taken from its band's edge, though by this method it first traps itself in this crystal, by perhaps 0.38 eV, which would lower the zero-phonon line by as much. In our tests in GaN, this method's emission peaks were 0.15 to 0.9 eV too low.", "By this method a hole also traps itself in the perfect crystal, by 0.86 eV, so no more than the rest of its depth binds it to the defect.", "O₂ is taken as no richer than at 1000 K and 1 bar, and all else is at 0 K. With the Fermi level near enough to the valence-band top its energy is below zero, so it would form until it had pushed the Fermi level back.", "By this method, the last electron at a charge of −2 is bound hardly more deeply, if at all, than one that traps itself in the perfect crystal, which gains perhaps 0.38 eV with its self-interaction avoided. So it may belong or pass to the host, and that charge may not be stable. An electron that might trap itself beside it wasn't sought. This Al has its usual valence at a charge of 0, so at −2 the last electrons may be trapped on the host's atoms beside it. This Al has no valence electron left to give once the defect's charge is 0, so at +2 the further holes are on the host's atoms. Only the nearest neighbours are listed, so longer bonds may be left out. HSE06 often makes so wide a gap too narrow, by a few tenths of an eV or, in the widest, by over 2 eV, so levels may lie further from one edge or both than is given, and one just inside the true gap may be missed. The edges' error also passes into the formation energies of charged states, and of those with a shallow or localised carrier.", "With two or more holes, this defect may have a lower structure than the search found, since the atoms around it can then bond or move in more ways than were tried. So the values that this is likeliest to change aren't given, and the others are for the structures that were found."]}, "run_times": {"this_property": ["Our DFT code, r²SCAN single point (54 atoms, 12 k-points): 7 s on 16 vCPUs (AMD EPYC).", "Our DFT code, HSE06 single point with band energies (54 atoms, 8 k-points, bands at 1 k-point): 4.2 min on 32 vCPUs (Intel Xeon).", "Our DFT code, r²SCAN single point with band energies (54 atoms, 30 k-points, bands at 4 k-points): 17 s on 16 vCPUs (Intel Xeon).", "Our DFT code, r²SCAN DFPT Γ-point phonons, permittivity and Born charges with their ground state (54 atoms, 12 k-points, further k-points of its own for the field's response): 2.6 min on 16 vCPUs (AMD EPYC).", "pydefect, finite-size charge corrections, 27 runs: 2 to 12 s each on 4 vCPUs, summing to 1.9 min.", "Our DFT code, r²SCAN single point, 7 runs (108 atoms, 1 k-point): from 25 s to 2.8 min (spin-polarised, charged cell) on 4 vCPUs, summing to 12 min.", "Our DFT code, r²SCAN single point with band energies (54 atoms, 30 k-points, bands at 12 k-points): 3.6 min on 4 vCPUs (Intel Xeon).", "Its runs, timed or not, include those on the perfect crystal, and any on an element, but not those behind its hull of competing phases."]}}